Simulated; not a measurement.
{"formula": "TlScSnCl6", "space_group": "P312", "property": "orbital make-up of the electronic states", "method": {"name": "r²SCAN+rVV10, with Löwdin's projections of the states", "program": "our DFT code", "known_error": "In our tests on 61 crystals, our DFT code and VASP agreed within 0.05 eV on a centre and 1 point on a share nine times in ten, but another choice of orbitals often changes a share by 10 to 60% of itself, and typically moves a centre by 0.1 eV, or by 0.3 for an early metal's d and 0.7 for a metal's p."}, "notes": ["Our DFT code projects the states on free atoms' orbitals, made orthogonal by Löwdin's method, and our own script averages over energy, so counts and shares are approximate.", "A shell's centre is the mean energy of the middle 80% of its filled states, over all its element's atoms, and its marks are the means around their 10% and 90% points. Its count includes its share of the bonds, so a formally empty shell has one too.", "Energies are from the valence-band top, and states are counted down to −17 eV. A shell may have gaps between its marks, so its centre is a mean and needn't be a level. Weight in a distant band can pull a mark far out, and the centre too.", "The shares of the highest filled and the lowest empty state are means over any states that are degenerate with them. Those within 0.3 eV can differ, since a flatter band nearby can outweigh that state.", "The rest of the states lies in shells that aren't named, such as most elements' outer s, or in no orbital, as between the atoms. Most metals' empty p shells aren't projected on, so their neighbours' counts and shares take in part of that weight.", "The d shell of Sc is wide enough to take in part of the neighbours' states, so its weight in the filled states can be too high.", "These states are calculated without spin–orbit coupling, which would split Sn 5p and Tl 6p.", "The remaining notes are on the crystal's structure and ground state.", "The gap of a halide in r²SCAN+rVV10 is typically 25 to 35% too narrow, by our tests."], "structure": {"cell": {"a": 7.027, "c": 6.415}, "sites": [["Tl", "1a", 0, 0, 0], ["Sc", "1d", "1/3", "2/3", 0.5], ["Sn", "1f", "2/3", "1/3", 0.5], ["Cl", "6l", 0.0346, 0.3887, 0.2731]], "relaxed_in": "r²SCAN+rVV10", "starting_structure": "a calculated one from the Alexandria database"}, "values": {"filled_shells": {"Tl 6s": {"electrons_per_atom": 2.0, "centre_eV": -3.3, "lower_mark_eV": -4.9, "upper_mark_eV": -0.9}, "Tl 6p": {"electrons_per_atom": 0.7, "centre_eV": null, "lower_mark_eV": null, "upper_mark_eV": -2.0}, "Sc 3d": {"electrons_per_atom": 1.5, "centre_eV": null, "lower_mark_eV": null, "upper_mark_eV": -1.4}, "Sn 5s": {"electrons_per_atom": 2.0, "centre_eV": -4.29, "lower_mark_eV": -7.1, "upper_mark_eV": -0.1}, "Sn 5p": {"electrons_per_atom": 1.3, "centre_eV": null, "lower_mark_eV": null, "upper_mark_eV": -2.3}, "Cl 3p": {"electrons_per_atom": 5.4, "centre_eV": -2.58, "lower_mark_eV": -3.9, "upper_mark_eV": -1.4}}, "shares_within_0.3_eV_of_the_valence_band_top_percent": {"Cl 3p": 60, "Sn 5s": 32, "Sc 3d": 4, "Tl 6s": 2, "Tl 6p": 1, "the rest": 2}, "shares_within_0.3_eV_of_the_conduction_band_bottom_percent": {"Sc 3d": 84, "Cl 3p": 7, "Tl 6p": 3, "Sn 5p": 3, "the rest": 3}, "shares_of_the_highest_filled_state_percent": {"Cl 3p": 57, "Sn 5s": 26, "Tl 6s": 11, "Sc 3d": 5, "the rest": 1}, "shares_of_the_lowest_empty_state_percent": {"Sc 3d": 83, "Tl 6p": 8, "Cl 3p": 3, "Sn 5p": 3, "the rest": 3}}, "ground_state": {"method": "r²SCAN+rVV10", "program": "our DFT code", "energy_above_hull_meV_per_atom": 43, "magnetic_order": "none"}, "notes_on_the_results": {"notes": ["Part of Tl 6p lies far down, among the s bands, which pull its lower mark down to −14.8 eV, and can pull its centre too, which comes out at −5.56 eV, so neither is given as a value.", "Part of Sc 3d lies far down, among the s bands, which pull its lower mark down to −11.7 eV, and can pull its centre too, which comes out at −3.53 eV, so neither is given as a value.", "Part of Sn 5p lies far down, among the s bands, which pull its lower mark down to −14.8 eV, and can pull its centre too, which comes out at −5.02 eV, so neither is given as a value."]}, "run_times": {"this_property": ["Our DFT code, r²SCAN+rVV10 single point with density of states (9 atoms, 4×4×4 k-mesh, 9×9×9 k-mesh for the density of states): 25 s on 16 vCPUs (Intel Xeon)."]}}